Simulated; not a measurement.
{"formula": "K2AgYbCl6", "space_group": "R-3m", "property": "electric field gradients and quadrupole couplings", "method": {"name": "r²SCAN+rVV10", "program": "dft", "known_error": "In our tests on 74 crystals, none a known magnet or with a U, 83 quadrupole couplings lay typically 10% from the measured ones, but small ones can be far off, and in four salts with nearly degenerate d orbitals Fe's Mössbauer splittings were mostly 1.6 to 3 times too large."}, "notes": ["The gradients are for atoms at rest. Vzz is the tensor's principal value of largest size. A coupling is the size of eQVzz/h, for the isotope's tabulated quadrupole moment Q (Stone, IAEA, INDC(NDS)-0833, 2021).", "Spin–orbit coupling is left out, which can move the gradients at and beside Yb. In our tests it moved some heavy elements' by next to nothing, and Bi's in Bi₂Se₃ by over half.", "The gradients are those of the magnetic state, whose order, uneven filling of the orbitals or slight distortion can give a site a gradient or an asymmetry that the structure's symmetry forbids. Where it makes a site's atoms differ, the largest is given. An NQR line leaves out the hyperfine field of that order, which would split it.", "The remaining notes are on the crystal's structure and ground state.", "r²SCAN binds trivalent Yb too weakly, by about 0.6 eV for each Yb atom beyond its usual error, and divalent YbCl₂ by 0.4, in our tests against measurement. It also puts Yb's filled 4f levels too high, which narrows the gap of a compound of divalent Yb or closes it.", "Beside the open 4f shell of trivalent Ce, Eu or Yb, the gap in r²SCAN+rVV10 usually opens at the 4f levels, and was 4 to 8 times too narrow in our tests on five oxides.", "r²SCAN+rVV10 can choose the wrong magnetic order, or give one to a crystal that really has none."], "structure": {"cell": {"a": 7.379, "c": 18.011}, "sites": [["K", "6c", 0, 0, 0.2407], ["Ag", "3a", 0, 0, 0], ["Yb", "3b", 0, 0, 0.5], ["Cl", "18h", 0.1666, 0.8334, 0.5805]], "relaxed_in": "r²SCAN+rVV10", "starting_structure": "a guess, made by putting other elements into another crystal's structure, and relaxing or resizing it with learned potentials"}, "values": {"sites": {"K": {"Vzz_1e21_V_per_m2": -0.057, "asymmetry": 0.0, "isotope": "39K", "quadrupole_coupling_size_MHz": 0.084, "highest_NQR_line_MHz": 0.042}, "Ag": {"Vzz_1e21_V_per_m2": -0.56, "asymmetry": 0.0}, "Yb": {"Vzz_1e21_V_per_m2": null}, "Cl": {"Vzz_1e21_V_per_m2": 6.25, "asymmetry": 0.07, "Vzz_axis": "along its bonds to Ag and Yb", "isotope": "35Cl", "quadrupole_coupling_size_MHz": 12.3, "highest_NQR_line_MHz": 6.18}}}, "ground_state": {"method": "r²SCAN+rVV10", "program": "dft", "energy_above_hull_meV_per_atom": 53, "magnetic_order": "antiferromagnetic"}, "notes_on_the_results": {"notes": ["In 10²¹ V/m², Vzz comes out as +0.6 (asymmetry 0.00) at Yb. That isn't given as a value, since the f shell may be partly filled, and this calculation can't be relied on for which of its orbitals are filled.", "Among the atoms of Cl, Vzz lies along 3 different directions.", "By Löwdin's projections, Cl's p orbital along the axis of Vzz holds 1.79 electrons, and the two across it 1.89 each on average. These counts move charge from anions to cations, so they compare only between sites with like neighbours, and to about 0.03 electron. In our tests an imbalance of under 0.2 electron followed the gradient poorly.", "The remaining notes are on the crystal's structure and ground state.", "The crystal's relaxation began in space group Fm-3m with 10 atoms in the primitive cell, and didn't keep that symmetry."]}, "run_times": {"this_property": ["r²SCAN+rVV10 single point with electric field gradients (20 atoms, 64 k-points, spin-polarised): 42 s on 16 vCPUs (Intel Xeon).", "r²SCAN+rVV10 single point (20 atoms, 64 k-points, spin-polarised): 42 s on 16 vCPUs (Intel Xeon).", "Together these used 22 vCPU-minutes."]}}